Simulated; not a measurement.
{"formula": "AlN", "space_group": "P6_3mc", "property": "the electronic and static permittivities, Born charges and optical vibrations at Γ", "method": {"name": "the dielectric response, starting from the crystal as relaxed in RPBE", "program": "our DFT code", "run_in": "RPBE", "as_run": ["Our DFT code calculated the response to a field and the vibrations at Γ by perturbation theory in RPBE, for the relaxed crystal."], "by_quantity": ["birefringence: RPBE, of the electrons alone, at long wavelengths; in size", "refractive index: RPBE, of the electrons alone, at long wavelengths"], "in_general": "Perturbation theory gives the electronic permittivity and, except in most magnets, the Born charges. Where it can't take the ground state's functional, another stands in. Harmonic vibrations give the ions' part. Against measurements, r²SCAN's electronic permittivity was typically 5% off (HSE06's 2%), at worst 31% high or 66% low, and the top frequency 3%. Across 120 crystals, r²SCAN's static permittivity was typically 4% off below 20, and 21% above. Our DFT code gives the electrons' response and force constants. A repeat uses VASP. Our own scripts take slopes where runs give only forces or Berry phases, impose symmetry and sum rules, find the modes, and apply Gonze and Lee's formulas."}, "notes": ["Our DFT code calculated the response to a field and the vibrations at Γ by perturbation theory in RPBE, for the relaxed crystal."], "values": {"electronic_permittivity": 4.57, "static_permittivity": 8.9, "refractive_index": 2.138, "birefringence": 0.052, "lowest_optical_vibration_at_Γ_in_cm⁻¹": 235, "highest_vibration_at_Γ_without_the_longitudinal_shift_in_cm⁻¹": 695, "highest_vibration_at_Γ_with_the_longitudinal_shift_in_cm⁻¹": 869}, "structure": {"cell": {"a": 3.149, "c": 5.05}, "sites": [["Al", "2b", "1/3", "2/3", 0], ["N", "2b", "1/3", "2/3", 0.3815]], "relaxed_in": "RPBE", "starting_structure": "a measured one from the Crystallography Open Database"}, "notes_on_the_results": {"notes": ["Electronic permittivity ε∞, with the ions held: 4.50 in the plane of a and b and 4.72 along c, with a mean of 4.57. Well below the gap and above the vibrations, the mean gives a refractive index of 2.138, and the birefringence is 0.052, with the higher index for a field along c.", "Born charges in e, as means over directions: Al +2.58, N −2.58. For a shift and a field along c they are +2.69 and −2.69.", "Static permittivity, with the ions free and the cell held: 8.40 in the plane of a and b and 9.98 along c, with a mean of 8.92. Of the 4.35 that the ions add to the mean, 2.60 comes from the vibration at 636 cm⁻¹ (kinetic energy 66% N and 34% Al) and 1.75 from that at 582 cm⁻¹ (66% N and 34% Al). The polar vibrations' mean frequency, weighted by what each adds and taken over inverse squares, is 613 cm⁻¹.", "Optical vibrations at Γ, without the longitudinal shift, in cm⁻¹: 235 (×2), 527, 582*, 623 (×2), 636* (×2), 695. Those marked * are infrared-active. The lowest one's kinetic energy is 71% Al and 29% N, and the highest one's 100% N. With the field that a long polar wave brings, the highest frequency in any direction is 869 cm⁻¹, and that vibration's kinetic energy is 66% N and 34% Al."]}, "run_times": {"this_calculation": ["Our DFT code, RPBE DFPT Γ-point phonons, permittivity and Born charges with their ground state (4 atoms, 245 k-points, 384-point k-mesh for the field's response in a reduced basis): 11 s on 4 vCPUs (Intel Xeon)."]}}